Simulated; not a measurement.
{"formula": "Mo2CoIr5", "space_group": "Amm2", "property": "altermagnetism and spin splitting", "method": {"name": "r²SCAN", "program": "dft", "known_error": "Its classing of a given order agreed with a second analysis for all 137 antiferromagnets in our tests, so it is as sure as the calculated order and structure."}, "notes": ["The values leave out spin–orbit coupling.", "The remaining notes are on the crystal's structure and ground state.", "r²SCAN puts the magnetic metals Cr, Fe and Co too low in energy beside many of their compounds, so one that has been made can seem unstable, most of all where that element is among its competing phases.", "r²SCAN can give a metal moments that are too large, or that the real one lacks, and can choose the wrong order."], "structure": {"cell": {"a": 4.353, "b": 5.462, "c": 9.451}, "sites": [["Mo", "2a", 0, 0, 0], ["Mo", "2b", 0.5, 0, 0.3374], ["Co", "2a", 0, 0, 0.5005], ["Ir", "2b", 0.5, 0, 0.831], ["Ir", "4d", 0, 0.2484, 0.752], ["Ir", "4e", 0.5, 0.2462, 0.5794]], "relaxed_in": "r²SCAN", "starting_structure": "a calculated one from the Open Quantum Materials Database"}, "values": {"is_altermagnet": false, "largest_spin_moment_within_a_sphere_μB": 1.71}, "ground_state": {"method": "r²SCAN", "program": "dft", "energy_above_hull_meV_per_atom": 21, "magnetic_order": "antiferromagnetic"}, "notes_on_the_results": {"notes": ["In the calculated order, spins are parallel out to 4.35 Å, and opposed in 2/3 of the Co–Co pairs at 5.46 Å and in 2/3 at 6.98 Å. The real crystal's pattern can be another.", "It isn't an altermagnet, since a translation takes one spin's atoms to the other's, which makes the two spins' bands the same at every k-point. None of the orders that were searched is one."]}}